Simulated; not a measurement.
{"material": "amorphous Al₂SiO₅", "defect": "In in place of Al", "method": "These results are calculated by density functional theory, in the hybrid HSE06 unless a key names another functional. The film is modelled by 6 periodic cells, with no surface, which were chosen from 8 for a low energy, a wide gap and few dangling bonds. First the learned potential PET-MAD-S 1.6 quenched them from the melt at about 70 K/ps, with springs to keep hot anions from pairing. r²SCAN then aged each by keeping whichever of over 100 local disturbances lowered it, and r²SCAN+rVV10 relaxed it to zero stress. Plain r²SCAN then relaxed its atoms once more. Each site is a random Al atom of a cell. The film only relaxes about the defect, and isn't melted or annealed with it, so an impurity that was there during growth may be bonded otherwise. Our plane-wave PAW DFT code relaxed each charge at fixed volume and spin, first in r²SCAN (500 eV) from distorted starts and from the neighbouring charges' structures, and then in HSE06 (450 eV) from the best of those, at the k-point (¼, ¼, ¼), with Γ too for the band edges. Spin–orbit coupling and zero-point motion are left out. Charged cells have Kumagai and Oba's correction, and vertical levels that of Gake et al., both in our own code, with the film's dielectric constants from perturbation theory in r²SCAN, at Γ in one to three of its cells.", "known_error": "In our tests, mostly on vacancies, H and main-group guests in oxides and nitrides, a site's thermodynamic level in HSE06 moved by 0.05 eV in VASP at the same structures (root mean square), by 0.2 in a cell four times as large, and by 0.2 with 60% more starts, which moved a mean of six sites by 0.1. Most hardly moved, and a few by 1 eV or more. Those starts moved HSE06's vertical levels by 0.4 eV, and formation energies in both HSE06 and r²SCAN by 0.2, apart from two sites in Si₃N₄. Where we compared them, HSE06's gaps of such cells lay from about 1.5 eV under measured ones (SiO₂ and AlN) to about 1 over (Nb₂O₅), so whether a level near an edge is in a real film's gap isn't settled.", "check_against_measurements": "In HSE06, eleven vertical levels in amorphous oxides were 0.9 eV from measured absorption, photoemission and detrapping energies (root mean square), which misses our bar of 0.6, though an absorption also has the attraction that these leave out. The error in a change was 1.2 eV, against 2.1 for predicting none. HSE06's thermodynamic levels in two silicate glasses failed against redox potentials in melts: under 80% of pairs were in order, and changes were worse than predicting none. A melt compensates each charge and these cells don't, and the errors follow the defect's charge, by about 1 eV for each unit.", "warnings": ["Some of these results are doubtful; see the notes after them."], "definitions": "A level is the Fermi level at which two relaxed charges are equal in energy, whatever barrier lies between them. A vertical level keeps the atoms of its first charge, and has no attraction between electron and hole. Each method's edges are its own highest filled and lowest empty levels of the same cell with nothing added. They can be tail states, and they and the film's own traps can lie on the miscoordinated atoms that a fast quench leaves. U is the level at which a charge gains an electron less that at which it loses one. It is given only at sites where every carrier is on or beside the defect, and the spin on the In changes in both steps with no bond between anions made or broken, so its mean needn't be the difference of the mean levels. A carrier counts as spread if under about half of it lies in a sphere of 15 atoms' volume. So small a cell can't hold a shallow, hydrogen-like state. A state with no unpaired electron is spin-restricted. Each method has its own state of each charge, which is the lowest that it found, except that one with a spread carrier has to be 0.7 eV lower to count, and one with a carrier trapped elsewhere 0.5 eV. Charges that weren't tried can be lower, as the film itself can trap further carriers. A bond is any contact within 0.45 Å of the covalent radii's sum that no third atom bridges at over 80°. Formation energies have the Fermi level at the method's own valence edge, and exchange atoms with tetragonal In and fcc Al. They leave out what the glass itself gained, where undoing the defect shows a gain. If the In held all the change, its formal valence would be the charge plus 3. An atom's spin or share is that in its Voronoi cell.", "charges_tried": ["+1", "0", "−1", "−2"], "site": "1 of 6", "place_angstrom": [5.5, 3.49, 6.56], "bonds_of_the_Al_that_was_there_in_r2scan": "O at 1.72, O at 1.75, O at 1.78, O at 1.81 Å", "the_host_cells_atoms_by_number_of_bonds_in_r2scan": {"Al": {"4": 12, "5": 13, "6": 3}, "O": {"2": 24, "3": 45, "4": 1}, "Si": {"4": 14}}, "structure_before_relaxing_made_from_the_r2scan_host": {"lattice_angstrom": [[10.888, -0.079, 0.118], [-0.082, 11.377, -0.015], [0.118, -0.008, 10.495]], "positions_angstrom": {"Al1": [3.25, 6.73, 4.83], "Al2": [6.66, 0.63, 7.4], "Al3": [4.6, 1.28, 4.13], "Al4": [5.58, 9.27, 8.54], "Al5": [2.95, 8.2, 7.09], "Al6": [7.07, 10.8, 4.66], "Al7": [3.41, 3.93, 8.96], "Al8": [7.32, 7.3, 9.79], "Al9": [5.55, 6.61, 2.05], "Al10": [2.22, 10.09, 4.27], "Al11": [3.29, 8.35, 0.02], "Al12": [9.61, 1.82, 4.29], "Al13": [3.8, 2.05, 1.01], "Al14": [4.62, 9.95, 5.51], "Al15": [9.02, 7.96, 2.28], "Al16": [9.33, 3.24, 0.22], "Al17": [4.74, 3.98, 3.48], "Al18": [0.73, 3.46, 8.5], "Al19": [0.29, 7.69, 0.63], "Al20": [0.45, 5.85, 3.08], "Al21": [9.62, 0.6, 8.81], "Al22": [5.57, 4.76, 10.39], "Al23": [9.42, -0.14, 6.18], "Al24": [1.47, 1.46, 10.24], "Al25": [2.8, 3.67, 5.83], "Al26": [2.96, 6.21, 1.85], "Al27": [4.69, -0.07, 9.98], "O28": [5.91, 11.35, 5.91], "O29": [1.87, 6.25, 0.49], "O30": [9.1, 10.78, 9.96], "O31": [1.72, 8.86, 0.59], "O32": [4.51, 9.3, 7.14], "O33": [0.99, 4.33, 2.47], "O34": [4.35, 5.15, 2.04], "O35": [3.22, 8.73, 5.03], "O36": [10.42, 9.11, 1.55], "O37": [6.43, 4.31, 2.99], "O38": [10.54, 5.6, 7.31], "O39": [1.7, 6.98, 6.1], "O40": [3.65, 11.17, 4.59], "O41": [5.31, 0.79, 0.88], "O42": [8.51, 4.02, 7.63], "O43": [0.67, 11.32, 0.34], "O44": [1.83, 0.62, 6.98], "O45": [5.75, 11.18, 8.64], "O46": [1.2, 3.31, 6.74], "O47": [8.55, 3.14, 4.03], "O48": [3.86, 3.46, 7.25], "O49": [7.46, 1.96, 1.91], "O50": [10.23, 4.3, 9.44], "O51": [8.65, 0.37, 4.58], "O52": [5.95, 7.41, 8.39], "O53": [0.13, 1.73, 8.78], "O54": [10.65, 5.82, 4.75], "O55": [7.1, 9.13, 9.48], "O56": [8.29, 8.26, 0.65], "O57": [6.04, 5.1, 6.8], "O58": [0.31, 7.16, 9.46], "O59": [4.07, 7.54, 1.37], "O60": [4.59, 5.35, 8.96], "O61": [3.29, 0.87, 10.16], "O62": [10.76, 2.5, 0.82], "O63": [1.71, 10.34, 2.67], "O64": [2.11, 6.65, 3.3], "O65": [5.18, 2.76, 5.01], "O66": [10.33, 6.69, 2.04], "O67": [6.23, 6.29, 0.43], "O68": [0.82, 10.29, 5.3], "O69": [8.49, 6.39, 8.93], "O70": [5.0, 6.9, 3.96], "O71": [6.0, 9.29, 4.45], "O72": [4.32, 2.37, 2.73], "O73": [2.09, 2.12, 1.46], "O74": [2.94, 7.51, 8.95], "O75": [10.37, 10.71, 7.55], "O76": [4.47, 9.56, 9.96], "O77": [8.22, 9.8, 5.94], "O78": [1.95, 5.09, 8.53], "O79": [2.09, 2.92, 9.43], "O80": [8.64, 4.15, 1.52], "O81": [7.24, 10.61, 1.37], "O82": [10.53, 1.4, 5.81], "O83": [4.4, 3.42, 10.45], "O84": [9.08, 8.65, 3.85], "O85": [10.01, 7.87, 6.25], "O86": [4.07, 6.78, 6.61], "O87": [3.51, 4.82, 4.71], "O88": [7.44, 7.35, 5.41], "O89": [6.46, 2.4, 7.64], "O90": [2.37, 2.19, 4.96], "O91": [6.1, 0.36, 3.41], "O92": [8.39, 0.65, 7.43], "O93": [6.95, 4.0, 9.73], "O94": [1.82, 9.41, 7.62], "O95": [7.05, 7.41, 2.75], "O96": [10.97, 1.81, 3.29], "O97": [8.54, 2.11, 9.55], "Si98": [5.19, 6.17, 7.63], "Si99": [6.59, 0.62, 1.87], "Si100": [9.37, 5.23, 8.34], "Si101": [0.11, 6.65, 5.99], "Si102": [1.21, 1.78, 6.04], "Si103": [7.61, 3.11, 8.62], "Si104": [8.76, 8.36, 5.39], "Si105": [0.76, 2.8, 2.06], "Si106": [6.39, 7.7, 4.22], "Si107": [1.0, 10.53, 6.9], "Si108": [7.76, 3.45, 2.67], "Si109": [1.74, 6.44, 9.34], "Si110": [7.97, 9.81, 0.13], "Si111": [0.88, 10.13, 1.33], "In112": [5.5, 3.49, 6.56]}}, "gap_in_hse06_ev": 5.77, "gap_in_r2scan_ev": 4.63, "levels": [{"charges": "+1/0", "above_valence_edge_in_hse06_ev": 0.82, "below_conduction_edge_in_hse06_ev": 4.95, "above_valence_edge_in_r2scan_ev": 0.02, "notes_on_hse06": ["Here a carrier lies mainly on the film's atoms beyond the defect's first neighbours at charge +1, in a trap that the film has anyway or that the defect made."]}, {"charges": "0/−1", "above_valence_edge_in_hse06_ev": 3.92, "below_conduction_edge_in_hse06_ev": 1.85, "above_valence_edge_in_r2scan_ev": 3.04}, {"charges": "−1/−2", "above_valence_edge_in_hse06_ev": 4.11, "below_conduction_edge_in_hse06_ev": 1.66, "above_valence_edge_in_r2scan_ev": 3.32}], "vertical_levels": [{"from_charge": "0", "to_charge": "−1", "above_valence_edge_in_hse06_ev": 5.46, "below_conduction_edge_in_hse06_ev": 0.31}, {"from_charge": "−1", "to_charge": "0", "above_valence_edge_in_hse06_ev": 2.18, "below_conduction_edge_in_hse06_ev": 3.59}, {"from_charge": "−1", "to_charge": "−2", "above_valence_edge_in_hse06_ev": 5.66, "below_conduction_edge_in_hse06_ev": 0.11}, {"from_charge": "−2", "to_charge": "−1", "above_valence_edge_in_hse06_ev": 2.59, "below_conduction_edge_in_hse06_ev": 3.18}], "u_by_charge_in_hse06_ev": {"−1": 0.18}, "states_in_hse06": [{"charge": "+1", "unpaired_electrons": 1, "carriers": "some trapped elsewhere in the film", "lowest_of_the_charges_tried_at_fermi_levels": "below 0.82 eV", "formation_energy_in_r2scan_ev": 4.38, "correction_included_in_hse06_ev": 0.42, "bonds_of_the_added_In": "O at 1.97, O at 2.14, O at 2.19, O at 2.23, O at 2.51, O at 2.53 Å", "atoms_with_most_spin": [{"atom": "O53", "spin": 0.81, "from_the_added_atom_angstrom": 5.8, "bonds": "Al at 1.82, Al at 1.97 Å"}, {"atom": "O44", "spin": 0.12, "from_the_added_atom_angstrom": 6.1, "bonds": "Si at 1.65, Si at 1.66 Å"}], "other_minima": [{"uncorrected_energy_over_this_in_hse06_ev": 0.12, "unpaired_electrons": 1}, {"uncorrected_energy_over_this_in_hse06_ev": 0.15, "unpaired_electrons": 1}], "unpaired_electrons_tried_in_either_method": [1], "starts": {"HSE06": 4, "r²SCAN": 12}, "largest_force_ev_per_angstrom": 0.014, "relaxed_positions_of_atoms_that_moved_over_0.15_angstrom": {"Al18": [0.78, 3.74, 8.6], "Al21": [9.54, 0.44, 8.8], "Al22": [5.64, 4.72, 10.27], "Al25": [3.48, 3.35, 5.76], "O33": [1.07, 4.45, 2.32], "O37": [6.42, 4.2, 3.32], "O44": [1.64, 0.75, 7.26], "O46": [0.76, 3.32, 6.95], "O47": [8.32, 3.04, 4.34], "O48": [3.79, 3.29, 7.39], "O53": [0.15, 1.52, 8.92], "O57": [6.19, 5.32, 6.67], "O65": [5.05, 2.65, 5.04], "O68": [0.84, 10.41, 5.39], "O80": [8.65, 4.09, 1.73], "O89": [6.6, 2.39, 7.57], "O90": [2.27, 2.23, 5.15], "O93": [7.11, 3.9, 9.83], "O96": [10.78, 2.14, 3.27], "Si102": [1.11, 1.95, 6.24], "Si108": [7.71, 3.37, 2.8], "In112": [6.79, 3.67, 5.76]}}, {"charge": "0", "unpaired_electrons": 0, "lowest_of_the_charges_tried_at_fermi_levels": "above 0.82 eV and below 3.92 eV", "formation_energy_in_r2scan_ev": 4.41, "bonds_of_the_added_In": "O at 1.97, O at 2.13, O at 2.19, O at 2.21, O at 2.46 Å", "unpaired_electrons_tried_in_either_method": [0], "starts": {"HSE06": 2, "r²SCAN": 10}, "largest_force_ev_per_angstrom": 0.024, "relaxed_positions_of_atoms_that_moved_over_0.15_angstrom": {"Al25": [3.49, 3.41, 5.75], "O29": [1.85, 6.42, 0.47], "O33": [1.29, 4.58, 2.29], "O37": [6.42, 4.25, 3.29], "O43": [0.56, 11.43, 0.57], "O46": [0.92, 3.28, 6.9], "O47": [8.3, 3.08, 4.35], "O48": [3.83, 3.34, 7.37], "O53": [0.14, 1.67, 8.96], "O57": [6.19, 5.32, 6.68], "O62": [10.75, 2.68, 0.88], "O79": [2.07, 2.95, 9.59], "O80": [8.63, 4.12, 1.72], "O96": [10.83, 2.46, 3.41], "Si102": [1.23, 1.91, 6.16], "Si105": [0.81, 3.04, 2.06], "Si108": [7.7, 3.4, 2.8], "In112": [6.79, 3.65, 5.82]}}, {"charge": "−1", "unpaired_electrons": 1, "carriers": "on or beside the defect", "lowest_of_the_charges_tried_at_fermi_levels": "above 3.92 eV and below 4.11 eV", "formation_energy_in_r2scan_ev": 7.45, "correction_included_in_hse06_ev": 0.07, "bonds_of_the_added_In": "O at 2.02, O at 2.30, O at 2.38, O at 2.47 Å", "atoms_with_most_spin": [{"atom": "In112", "spin": 0.54}, {"atom": "O47", "spin": 0.11, "from_the_added_atom_angstrom": 2.6, "bonds": "Si at 1.62, Al at 1.73 Å"}], "other_minima": [{"uncorrected_energy_over_this_in_hse06_ev": 0.33, "unpaired_electrons": 1}], "unpaired_electrons_tried_in_either_method": [1], "starts": {"HSE06": 2, "r²SCAN": 18}, "largest_force_ev_per_angstrom": 0.032, "relaxed_positions_of_atoms_that_moved_over_0.15_angstrom": {"Al25": [3.47, 3.41, 5.69], "O37": [6.47, 4.21, 3.13], "O42": [8.41, 4.0, 7.75], "O46": [0.88, 3.31, 6.86], "O57": [6.17, 5.33, 6.72], "O65": [4.98, 2.7, 4.93], "O87": [3.65, 4.82, 4.6], "O89": [6.44, 2.35, 7.84], "O93": [6.98, 3.99, 9.94], "Si102": [1.18, 1.93, 6.13], "Si103": [7.54, 3.06, 8.79], "In112": [6.85, 3.63, 5.88]}}, {"charge": "−2", "unpaired_electrons": 0, "carriers": "on or beside the defect", "lowest_of_the_charges_tried_at_fermi_levels": "above 4.11 eV", "formation_energy_in_r2scan_ev": 10.77, "correction_included_in_hse06_ev": 0.6, "bonds_of_the_added_In": "O at 2.14, O at 2.47 Å", "unpaired_electrons_tried_in_either_method": [0, 2], "starts": {"HSE06": 1, "r²SCAN": 15}, "largest_force_ev_per_angstrom": 0.026, "relaxed_positions_of_atoms_that_moved_over_0.15_angstrom": {"Al1": [3.3, 6.6, 4.88], "Al3": [4.64, 1.23, 3.99], "Al12": [9.71, 1.68, 4.23], "Al25": [3.61, 3.38, 5.72], "O37": [6.46, 4.15, 2.9], "O46": [0.78, 3.33, 6.87], "O47": [8.63, 2.93, 3.83], "O48": [3.7, 3.35, 7.38], "O49": [7.47, 1.89, 1.74], "O57": [6.1, 5.2, 6.97], "O65": [5.02, 2.68, 4.88], "O72": [4.35, 2.31, 2.59], "O79": [2.03, 2.98, 9.59], "O87": [3.71, 4.81, 4.62], "O89": [6.4, 2.35, 7.84], "O90": [2.31, 2.36, 5.05], "O96": [11.09, 1.67, 3.29], "Si102": [1.17, 1.98, 6.12], "Si108": [7.79, 3.33, 2.53], "In112": [7.64, 4.77, 5.55]}}], "notes_on_the_results": {"warnings": ["HSE06 often shares a hole between two O in silica, as at five of our six sites of Al there, where spin resonance finds it on one."]}}